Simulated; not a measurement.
{"property": "binding energies and charge levels of a defect pair", "host": "wurtzite AlN", "formula": "AlN", "space_group": "P6_3mc", "defect": "Mg on a site of Al next to O on a site of N", "symbol": "Mg_Al–O_N", "method": "The defects' values and the gaps are calculated by DFT, and not measured. The main ones are the hybrid HSE06's, with PBE0's and r²SCAN's beside them where those were obtained. The program is the DFT code, a plane-wave PAW code, at 420 eV, with one mean-value k-point in each supercell. In every functional the cell is held at r²SCAN's lattice, and the host's sites and the distances between them are r²SCAN's. At each charge r²SCAN relaxed many starts in the small cell (sites, bonds made or broken, spins and random moves), and the best of those in the main cell. HSE06 then relaxed the best few at the charges that might be stable, with further starts where a carrier might settle on one atom. PBE0, whose gap is wider, relaxed HSE06's lowest states again. Charged cells have Kumagai and Oba's correction (Phys. Rev. B 89, 195205), by our own code, with the static permittivity. Band edges are the perfect crystal's in the same functional, a hybrid's from a coarse mesh plus r²SCAN's change to a fine one, and they aren't shifted to the measured gap. As a check of the size, r²SCAN's lowest structures were relaxed again in the large cell. There is no spin–orbit coupling, dispersion term or vibrational energy. Each run's spin is collinear and fixed. Open shells with no net spin were tried only on dangling bonds in a covalent crystal, or where some moments had turned over by themselves. Holes on separate anions were mostly tried only with parallel spins, so their net spin is undecided.", "known_error": "Against 60 measured levels of pairs, most of them in Si and none a deep one in an oxide, this method's HSE06 missed by 0.09 eV on average and by at most 0.42, so close levels or spins may be in the wrong order, and 14 of the 60 came out metastable or at or beyond a band's edge. Against 18 measured binding energies HSE06 missed by 0.21 eV on average and by at most 0.74, nearly always binding too strongly. Other functionals' values weren't checked against measurements. Levels in wide-gap oxides and nitrides are probably less sure, since they move with the share of exact exchange. The large cell moved about 95% of r²SCAN's levels and bindings by 0.09 eV or less, though it tends to move a layered host's further. Searching 61 defects again, with three times the random moves, found a lower state in HSE06 for 5 of them, by 0.2 to 0.5 eV, and at 7 of 183 stable charges.", "definitions": "The two parts are nearest neighbours of their kinds of site, and an interstitial lies beside its partner or on an atom beside it. A binding energy is the separate parts' energy less the pair's, so it's positive where they attract. At a fixed charge the parts share it in the cheapest way that their counted states allow, which may leave a hole (h⁺) or an electron (e⁻) to the crystal. At a given Fermi level each has its own stable charge, and electrons come and go at that level. A neutral defect is the lowest of its neutral state and its charged ones with their carriers given to the crystal, at the band's edge or self-trapped. Each charge has the lowest sites, shape and spin that were found for it, so a level may join states on unlike sites. Levels are thermodynamic. Stable charges, structures and unlabelled values are HSE06's. A level at or just beyond an edge is of a localised state, and may lie inside the real gap, above all where HSE06's is too narrow. Another functional's values are for the same charges, from its own valence band, and may lie outside its own gap. They're left out where no such state was obtained in it, or its lowest isn't counted. A state isn't counted if a carrier has over 30% of its weight spread on the far half of the atoms, so shallow, hydrogen-like levels are missing, and such a donor or acceptor shows as charged across the gap. Nor is one in which the host breaks down at an extreme charge, by joining its anions with more holes than the parts bring or by further atoms leaving their sites, though most that have a milder charge's shape do count, as do most pairs with v_O at +2. Such states weren't searched in full. A state's energy is its cell's less the perfect cell's, with its electrons exchanged at the valence band's top and no reservoir for its atoms. Its nearest atoms are in Å from its middle. An atom's moment is the spin in its share of the cell, which can be a neighbour's dangling bond's. A small v is a vacancy.", "notes_with_values_in_HSE06_unless_they_name_another_method": [], "band_gap_eV": {"HSE06": 5.6, "PBE0": 6.32, "r2SCAN": 4.88}, "binding_energies": {"at_fixed_charge": [{"reaction": "Mg_Al(0) + O_N(+1) → Mg_Al–O_N(+1)", "binding_eV": {"HSE06": 0.58, "PBE0": 0.57, "r2SCAN": 0.64, "r2SCAN_in_the_large_cell": 0.65}}, {"reaction": "Mg_Al(-1) + O_N(+1) → Mg_Al–O_N(0)", "binding_eV": {"HSE06": 1.15, "PBE0": 1.15, "r2SCAN": 1.14, "r2SCAN_in_the_large_cell": 1.13}}], "by_fermi_level_in_HSE06": [{"fermi_level": "the valence band's top", "reaction": "Mg_Al(0) + O_N(+1) → Mg_Al–O_N(+1)", "binding_eV": {"HSE06": 0.58}}, {"fermi_level": "mid-gap", "reaction": "Mg_Al(-1) + O_N(+1) → Mg_Al–O_N(0)", "binding_eV": {"HSE06": 1.15}}, {"fermi_level": "the conduction band's bottom", "reaction": "Mg_Al(-1) + O_N(-1) → Mg_Al–O_N(0) + 2 e⁻", "binding_eV": {"HSE06": 0.24}}], "between_neutral_defects_in_HSE06": {"binding_eV": {"HSE06": 5.78}, "with_their_carriers_in_the_crystal": []}, "further_apart_in_r2SCAN": {"charge": 0, "about": "Some pairings beyond nearest neighbours, on the nearest pair's kinds of site, each relaxed once at its spin, with no search. A negative energy means that it's bound more strongly.", "pairings": [{"sites_apart_Å": 3.08, "energy_above_the_nearest_pair_eV": {"r2SCAN": 0.67}}, {"sites_apart_Å": 3.64, "energy_above_the_nearest_pair_eV": {"r2SCAN": 0.69}}, {"sites_apart_Å": 4.37, "energy_above_the_nearest_pair_eV": {"r2SCAN": 0.69}}]}}, "stable_charges_in_HSE06": [1, 0], "charge_transition_levels": [{"transition": "(+1/0)", "above_valence_band_eV": {"HSE06": 0.1, "PBE0": 0.46, "r2SCAN": -0.21, "r2SCAN_in_the_large_cell": -0.18}, "below_conduction_band_in_HSE06_eV": 5.5}], "levels_at_or_just_beyond_an_edge_in_HSE06": [{"transition": "(0/-2)", "above_valence_band_eV": {"HSE06": 5.85, "r2SCAN": 5.32}, "below_conduction_band_in_HSE06_eV": -0.25}], "parts_alone": {"Mg_Al": {"stable_charges_in_HSE06": [0, -1], "charge_transition_levels": [{"transition": "(0/-1)", "above_valence_band_eV": {"HSE06": 0.68, "PBE0": 1.04, "r2SCAN": 0.29, "r2SCAN_in_the_large_cell": 0.3}, "below_conduction_band_in_HSE06_eV": 4.92}]}, "O_N": {"stable_charges_in_HSE06": [1, -1], "charge_transition_levels": [{"transition": "(+1/-1)", "above_valence_band_eV": {"HSE06": 5.14, "PBE0": 5.52, "r2SCAN": 4.61, "r2SCAN_in_the_large_cell": 4.62}, "below_conduction_band_in_HSE06_eV": 0.46}], "levels_of_metastable_charges_between": [{"transition": "(+1/0)", "above_valence_band_eV": {"HSE06": 5.31, "PBE0": 5.69, "r2SCAN": 4.69, "r2SCAN_in_the_large_cell": 4.69}, "below_conduction_band_in_HSE06_eV": 0.29}, {"transition": "(0/-1)", "above_valence_band_eV": {"HSE06": 4.97, "PBE0": 5.35, "r2SCAN": 4.53, "r2SCAN_in_the_large_cell": 4.54}, "below_conduction_band_in_HSE06_eV": 0.62}]}}, "states": [{"method": "HSE06", "charge": 1, "stable_for_fermi_levels_eV": [0.0, 0.1], "net_spin_μB": 1, "structure": "One Mg lies on a 4-fold site of Al, with 3 N at 1.97 to 2.21 Å and 1 O at 2.02 Å. One O lies on a 4-fold site of N, with 3 Al at 1.89 to 1.93 Å and 1 Mg at 2.02 Å. Those two atoms are 2.02 Å apart. Its largest moments, in μB, are 0.63 on N.", "energy_eV": {"HSE06": -1568.559}, "of_which_Kumagai_Oba_correction_eV": 0.209, "nearest_atoms": ["Mg -0.84 0.49 0.26", "O 0.84 -0.49 -0.26", "Al 2.33 0.50 0.38", "Al 0.73 -2.27 0.38", "Al 0.74 -0.43 -2.19", "N -2.49 -0.48 -0.22", "N -0.83 2.40 -0.22", "N -0.85 0.49 2.47"], "next_state_found": {"method": "HSE06", "higher_by_eV": {"HSE06": 0.06}, "net_spin_μB": 1, "structure": "One Mg lies on a 4-fold site of Al, with 3 N at 1.97 to 2.14 Å and 1 O at 2.03 Å. One O lies on a 4-fold site of N, with 3 Al at 1.90 to 1.91 Å and 1 Mg at 2.03 Å. Those two atoms are 2.03 Å apart. Its largest moments, in μB, are 0.64 on N."}}, {"method": "HSE06", "charge": 0, "stable_for_fermi_levels_eV": [0.1, 5.6], "net_spin_μB": 0, "structure": "One Mg lies on a 4-fold site of Al, with 3 N at 2.00 to 2.03 Å and 1 O at 2.08 Å. One O lies on a 4-fold site of N, with 3 Al at 1.89 to 1.91 Å and 1 Mg at 2.08 Å. Those two atoms are 2.08 Å apart.", "energy_eV": {"HSE06": -1568.457}, "of_which_Kumagai_Oba_correction_eV": 0, "nearest_atoms": ["Mg -0.86 0.50 0.32", "O 0.86 -0.50 -0.32", "Al 0.74 -2.26 0.33", "Al 2.33 0.49 0.34", "Al 0.74 -0.43 -2.23", "N -2.48 -0.49 -0.30", "N -0.82 2.40 -0.30", "N -0.82 0.47 2.35"], "next_state_found": {"method": "HSE06", "higher_by_eV": {"HSE06": 0.09}, "net_spin_μB": 0, "structure": "One Mg lies on a 4-fold site of Al, with 3 N at 1.99 Å and 1 O at 2.11 Å. One O lies on a 4-fold site of N, with 3 Al at 1.90 Å and 1 Mg at 2.11 Å. Those two atoms are 2.11 Å apart."}}, {"method": "HSE06", "charge": -1, "stable_for_fermi_levels_eV": null, "net_spin_μB": 1, "structure": "One Mg lies on a 4-fold site of Al, with 1 O at 2.00 Å and 3 N at 2.00 to 2.04 Å. One O lies on a 4-fold site of N, with 3 Al at 1.82 to 1.93 Å and 1 Mg at 2.00 Å. Those two atoms are 2.00 Å apart. Its largest moments, in μB, are 0.19 on Al, 0.19 on Al and 0.10 on O.", "energy_eV": {"HSE06": -1562.468}, "of_which_Kumagai_Oba_correction_eV": 0.176}, {"method": "HSE06", "charge": -2, "stable_for_fermi_levels_eV": null, "net_spin_μB": 0, "structure": "One O lies 0.98 Å from a 4-fold site of N, with 2 Al at 1.71 to 1.79 Å and 1 Mg at 1.94 Å. One Mg lies on a 4-fold site of Al, with 1 O at 1.94 Å and 3 N at 2.04 to 2.07 Å. Those two atoms are 1.94 Å apart.", "energy_eV": {"HSE06": -1556.753}, "of_which_Kumagai_Oba_correction_eV": 0.77}], "search": {"charges_tried": [-2, -1, 0, 1, 2, 3, 4], "r2SCAN_relaxations_in_the_small_cell": 324, "r2SCAN_relaxations_in_the_main_cell": 21, "HSE06_relaxations": 17}, "host_crystal": {"lattice": "relaxed in r²SCAN", "primitive_cell_Å": ["3.1066 0.0000 0.0000", "-1.5533 2.6904 0.0000", "0.0000 0.0000 4.9785"], "atoms_Å": ["Al 0.0000 1.7936 0.0010", "Al 1.5533 0.8968 2.4902", "N 0.0000 1.7936 1.9008", "N 1.5533 0.8968 4.3900"], "static_permittivity_in_r2SCAN_xx_yy_zz": [7.7, 7.7, 9.1], "supercells": {"small": {"atoms": 72, "nearest_image_Å": 9.6}, "main": {"atoms": 160, "nearest_image_Å": 12.4, "matrix": [[-4, 0, 0], [1, -2, 2], [2, 5, 0]], "k_point": [0.188, 0.145, 0.25]}, "large": {"atoms": 320, "nearest_image_Å": 15.9}}}, "run_times": ["search of many r²SCAN relaxations, four at a time, in the small cell, 11 runs (72 atoms): 330 to 901 s each on 16 vCPUs (AMD EPYC).", "r²SCAN relaxation, in the main cell, 27 runs: 26 to 140 s each on 8 vCPUs (AMD EPYC).", "HSE06 band edges, in the primitive cell (4 atoms): 8 s on 32 vCPUs (AMD EPYC).", "r²SCAN band edges, in the primitive cell, 2 runs (4 atoms): 6 to 10 s each on 32 vCPUs (AMD EPYC).", "HSE06 relaxation, in the main cell, 18 runs: 5 to 13 s each on one H100.", "r²SCAN relaxation, in the large cell: 29 s on 32 vCPUs (AMD EPYC).", "r²SCAN relaxation, in the large cell, 2 runs: 4 to 7 s each on one H100.", "PBE0 relaxation, in the main cell, 3 runs: 4 to 8 s each on one H100.", "PBE0 band edges, in the primitive cell (4 atoms): 9 s on 32 vCPUs (AMD EPYC)."]}